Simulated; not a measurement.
{"formula": "SrTaAsO6", "space_group": "P312", "property": "Bader charges", "method": {"name": "r²SCAN, with Bader's analysis of the density", "program": "our DFT code", "known_error": "In our tests on over 100 crystals, our DFT code's and VASP's mean charges of an element differed by 0.01 e in the median, and by about 0.3 e at most, in perchlorates, where our DFT code's match a calculation with all the electrons."}, "notes": ["A Bader charge is not an oxidation state: in a salt it's usually smaller, and in an alloy it also counts how the atoms share the space.", "Our own script averages the atoms' charges, and gives any maximum of the density on a bond between two like atoms of a non-metal or metalloid to those atoms.", "The values leave out spin–orbit coupling.", "The remaining notes are on the crystal's structure and ground state.", "In a wide-gap oxide of Ti, V, Nb, Ta, Mo or W, the gap in r²SCAN is typically 0 to 15% below the measured edge of absorption, by our tests."], "structure": {"cell": {"a": 5.128, "c": 5.345}, "sites": [["Sr", "1a", 0, 0, 0], ["Ta", "1d", "1/3", "2/3", 0.5], ["As", "1f", "2/3", "1/3", 0.5], ["O", "6l", 0.3939, 0.0208, 0.3023]], "relaxed_in": "r²SCAN", "starting_structure": "a calculated one from the Alexandria database"}, "values": {"mean_charges_e": {"Sr": 1.72, "Ta": 3.01, "As": 2.88, "O": -1.27}, "mean_basin_volumes_Å3": {"Sr": 17.7, "Ta": 9.2, "As": 5.9, "O": 14.8}}, "ground_state": {"method": "r²SCAN", "program": "our DFT code", "energy_above_hull_meV_per_atom": 71, "magnetic_order": "none"}, "run_times": {"this_property": ["Our DFT code, r²SCAN single point with Bader charges (9 atoms, 448 k-points): 13 s on 4 vCPUs (AMD EPYC)."]}}